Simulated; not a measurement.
{"formula": "Tl2LaAcSe4", "space_group": "P2/m", "property": "relaxed structure and formation energy", "method": {"name": "r²SCAN+rVV10", "program": "our DFT code", "known_error": "On compounds with a large volume per atom in our tests, it missed measured formation enthalpies by 0.06 eV per atom and volumes by 1.7% on average."}, "notes": ["A learned potential took the relaxation's first steps, and DFT finished it. No distortion of lower symmetry was looked for, except any that an order of spins or orbitals brings, so the crystal may be unstable against one.", "The values with spin–orbit coupling rest on a further run, with no atom moved. All the others leave it out. In our tests on six compounds, our DFT code and VASP differed by 0.01 eV per atom on average in the coupling's effect on the formation energy.", "The hull is built from a list of measured and predicted phases of these elements, in the same method. Most of those were relaxed by a learned potential and then loosely by DFT, which in a few left the potential's cell as it was.", "Without spin–orbit coupling, which lowers free atoms of Tl, Pb, Bi and Po, the cohesive energy is too high.", "A label such as Tl1 counts that element's sites, in the structure's order.", "Our list of phases has no other structure of this formula, so none was compared.", "Actinium has no stable isotope, so this crystal is radioactive.", "The gap in r²SCAN+rVV10 is typically 20 to 30% too narrow, by our tests."], "structure": {"cell": {"a": 7.734, "b": 4.464, "c": 8.015, "beta": 108.75}, "sites": [["Tl", "1a", 0, 0, 0], ["Tl", "1e", 0.5, 0.5, 0], ["La", "1f", 0, 0.5, 0.5], ["Ac", "1g", 0.5, 0, 0.5], ["Se", "2m", 0.232, 0, 0.7164], ["Se", "2n", 0.2529, 0.5, 0.28]], "relaxed_in": "r²SCAN+rVV10", "before_relaxation": {"source": "a calculated one from the Alexandria database", "space_group": "P2/m", "cell": {"a": 7.796, "b": 4.502, "c": 8.125, "beta": 108.64}, "sites": [["Tl", "1a", 0, 0, 0], ["Tl", "1e", 0.5, 0.5, 0], ["La", "1f", 0, 0.5, 0.5], ["Ac", "1g", 0.5, 0, 0.5], ["Se", "2m", 0.2308, 0, 0.7126], ["Se", "2n", 0.2543, 0.5, 0.2837]]}}, "values": {"formation_energy_eV_per_atom": -1.639, "energy_above_hull_meV_per_atom": 18, "cohesive_energy_eV_per_atom": 4.59, "band_gap_eV": 1.91, "gap_is_direct": false, "least_direct_gap_eV": 2.15, "density_g_per_cm3": 6.91, "volume_Å3_per_atom": 32.76, "magnetic_order": "none", "formation_energy_with_spin_orbit_eV_per_atom": -1.6, "band_gap_with_spin_orbit_eV": 1.89, "least_direct_gap_with_spin_orbit_eV": 2.1, "dimensions_of_bonding": 3, "is_polar": false, "nearest_neighbours_Å": {"La–Se": 3.03, "Ac–Se": 3.09, "Tl–Se": 3.32}, "neighbours": {"Tl1": "6 Se at 3.32 Å [TlSe₆ octahedron, angles 82 to 98°]", "Tl2": "6 Se at 3.38 Å [TlSe₆ octahedron, angles 83 to 97°]", "La": "6 Se at 3.03 Å [LaSe₆ octahedron, angles 85 to 95°]", "Ac": "6 Se (4 at 3.09 and 2 at 3.10 Å) [AcSe₆ octahedron, angles 85 to 95°]", "Se1": "2 La at 3.03 Å, 1 Ac at 3.10 Å and 3 Tl (1 at 3.32 and 2 at 3.38 Å)", "Se2": "1 La at 3.03 Å, 2 Ac at 3.09 Å and 3 Tl (2 at 3.32 and 1 at 3.38 Å)"}, "lowest_mixture_of_other_formulas": [{"formula": "TlLaSe2", "space_group": "R-3m", "share_of_atoms": 0.5, "formation_energy_eV_per_atom": -1.645, "structure_is_by_analogy": true}, {"formula": "TlAc5Se8", "space_group": "I-4", "share_of_atoms": 0.35, "formation_energy_eV_per_atom": -2.203, "structure_is_by_analogy": true}, {"formula": "Tl2Se", "space_group": "P3", "share_of_atoms": 0.15, "formation_energy_eV_per_atom": -0.424, "structure_is_by_analogy": true}], "energy_above_that_mixture_meV_per_atom": 18}, "notes_on_the_results": {"notes": ["Through its 6 Se, Tl1 shares edges with 6 Tl, 4 La and 2 Ac, and corners with 6 Ac. Through its 6 Se, Tl2 shares edges with 6 Tl, 2 La and 4 Ac, and corners with 6 La. Through its 6 Se, La shares edges with 6 Tl, 2 La and 4 Ac, and corners with 6 Tl. Through its 6 Se, Ac shares edges with 6 Tl, 4 La and 2 Ac, and corners with 6 Tl.", "The formation energy is relative to hcp Tl, double hcp La, fcc Ac and trigonal Se.", "No moments survive from a start with parallel spins.", "The band gap is indirect, from the zone-boundary point k = (0, 0, 0.5) to the zone-boundary point k = (0.5, 0.5, −0.5). The least direct gap lies at the zone-boundary point k = (0, 0, 0.5). Here k is in the reciprocal axes of the conventional cell."]}, "run_times": {"relaxation_and_ground_state": ["The learned potential PET-MAD, first guess at the structure, which DFT may not use (8 atoms): 12 s on 4 vCPUs (AMD EPYC).", "Our DFT code, r²SCAN+rVV10 single point, 2 runs (8 atoms, 32 k-points): 33 s and 71 s (spin-polarised) on 4 vCPUs (Intel Xeon).", "Our DFT code, r²SCAN+rVV10 relaxation (8 atoms, 32 k-points, 8 steps): 3.0 min on 4 vCPUs (Intel Xeon).", "Our DFT code, r²SCAN+rVV10 relaxation (8 atoms, 144 k-points, 5 steps): 1.7 min on 16 vCPUs (Intel Xeon).", "Our DFT code, r²SCAN+rVV10 single point with band energies (8 atoms, 36 k-points, bands at 97 k-points): 16 s on 16 vCPUs (Intel Xeon).", "Our DFT code, r²SCAN+rVV10 single point with band energies, 2 runs (8 atoms, 36 k-points): 34 s (bands at 11 k-points) and 41 s (bands at 33 k-points) on 4 vCPUs (Intel Xeon).", "Our DFT code, r²SCAN+rVV10+SOC single point with band energies (8 atoms, 32 k-points, bands at 12 k-points): 27 s on 16 vCPUs (AMD EPYC).", "Together these used 64 vCPU-minutes."]}}